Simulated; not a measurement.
{"formula": "Y2Sb", "space_group": "I4/mmm", "property": "Mössbauer parameters", "of": {"nucleus": "121Sb"}, "method": {"name": "r²SCAN+rVV10", "program": "dft", "known_error": "In our tests its isomer shifts missed 16 measured ones by 0.5 mm/s on average, and its quadrupole couplings missed 83 measured ones of various elements, three of them Sb's, by 10% in the median."}, "notes": ["The parameters are for atoms at rest. Velocities are for the γ ray of 37.13 keV. The coupling is eQVzz, for the ground level's tabulated quadrupole moment Q of −543 mb (Stone, IAEA, INDC(NDS)-0833, 2021).", "The hyperfine field rests on the calculated magnetic order, leaves out its orbital and dipolar parts, and isn't given as a value. At Sb in Pd₂MnSb it was 15% too large (Phys. Rev. C 13, OSTI 7362589).", "The isomer shift is against InSb, from the density at the nucleus by a straight line that is fitted to the measured shifts of 16 sites. In our tests that line put InSb itself at +0.47 mm/s, and not at zero. How well it ranks similar crystals hasn't been tested.", "Spin–orbit coupling is left out, which can move the gradients at and beside Sb. In our tests it moved some heavy elements' by next to nothing, and Bi's in Bi₂Se₃ by over half.", "The gradients are those of the magnetic state, whose order, uneven filling of the orbitals or slight distortion can give a site a gradient or an asymmetry that the structure's symmetry forbids."], "caution": "The crystal's structure or ground state is in some doubt; see the notes after the results.", "structure": {"cell": {"a": 4.443, "c": 16.944}, "sites": [["Y", "4c", 0, 0.5, 0], ["Y", "4e", 0, 0, 0.1787], ["Sb", "4e", 0, 0, 0.3622]], "relaxed_in": "r²SCAN+rVV10", "starting_structure": "a calculated one from the Open Quantum Materials Database"}, "values": {"sites": {"Sb": {"isomer_shift_mm_per_s": 1.97, "quadrupole_coupling_mm_per_s": -0.33, "Vzz_1e21_V_per_m2": 0.76, "asymmetry": 0, "Vzz_axis": "along c (towards a neighbouring Y)", "contact_hyperfine_field_T": null}}}, "ground_state": {"method": "r²SCAN+rVV10", "program": "dft", "energy_above_hull_meV_per_atom": 30, "magnetic_order": "ferromagnetic"}, "notes_on_the_results": {"notes": ["At Sb the calculation gives a contact hyperfine field of −3.0 T, counted as positive along the crystal's net spin moment.", "By Löwdin's projections, Sb's valence shell holds 1.48 s and 3.91 p electrons, of which the p orbital along the axis of Vzz holds 1.30 electrons, and the two across it 1.31 each on average. These counts move charge from anions to cations, so they compare only between sites with like neighbours, and to about 0.03 electron. In our tests an imbalance of under 0.2 electron followed the gradient poorly. In a few test crystals an s electron was worth about −19 mm/s of shift, and a p electron +1.", "The remaining notes are on the crystal's structure and ground state.", "Another structure of this formula, one built by analogy with a form of Sc₂Sb, in space group P4/nmm, lies 24 meV per atom below the crystal.", "DFT often gives a metal weak moments that the real one lacks, so this one's may not be real."]}, "run_times": {"this_property": ["r²SCAN+rVV10 single point with electric field gradients, 2 runs (6 atoms, spin-polarised): 48 s (2,352 k-points) and 65 s (1,125 k-points) on 16 vCPUs.", "r²SCAN+rVV10 single point (6 atoms, 512 k-points, spin-polarised): 2.0 min on 4 vCPUs (Intel Xeon).", "Together these used 38 vCPU-minutes."]}}